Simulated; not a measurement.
{"formula": "KLiCdSe2", "space_group": "P3m1", "property": "Bader charges", "method": {"name": "r²SCAN+rVV10, with Bader's analysis of the density", "program": "our DFT code", "known_error": "In our tests on over 100 crystals, our DFT code's and VASP's mean charges of an element differed by 0.01 e in the median, and by about 0.3 e at most, in perchlorates, where our DFT code's match a calculation with all the electrons."}, "notes": ["Sites are numbered by element in the order of the structure's list, and are given only where an element's atoms differ by 0.05 e or more.", "A Bader charge is not an oxidation state: in a salt it's usually smaller, and in an alloy it also counts how the atoms share the space.", "Our own script averages the atoms' charges, and gives any maximum of the density on a bond between two like atoms of a non-metal or metalloid to those atoms.", "The remaining notes are on the crystal's structure and ground state.", "The gap in r²SCAN+rVV10 is typically 20 to 30% too narrow, by our tests."], "structure": {"cell": {"a": 4.351, "c": 7.842}, "sites": [["K", "1a", 0, 0, 0], ["Li", "1b", "1/3", "2/3", 0.3405], ["Cd", "1c", "2/3", "1/3", 0.5937], ["Se", "1b", "1/3", "2/3", 0.7179], ["Se", "1c", "2/3", "1/3", 0.2623]], "relaxed_in": "r²SCAN+rVV10", "starting_structure": "a calculated one, made by putting other elements into a structure from the Materials Project or the Crystallography Open Database and relaxing it with the learned potential PET-OMat"}, "values": {"mean_charges_e": {"K": 0.8, "Li": 0.88, "Cd": 0.73, "Se": -1.21}, "charges_of_unlike_sites_e": {"Se1": -1.04, "Se2": -1.38}, "mean_basin_volumes_Å3": {"K": 21.2, "Li": 3.9, "Cd": 22.2, "Se": 40.6}}, "ground_state": {"method": "r²SCAN+rVV10", "program": "our DFT code", "energy_above_hull_meV_per_atom": 0, "magnetic_order": "none"}, "run_times": {"this_property": ["Our DFT code, r²SCAN+rVV10 single point with Bader charges (5 atoms, 375 k-points): 17 s on 4 vCPUs (Intel Xeon)."]}}